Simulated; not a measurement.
{"material": "amorphous Si₆₅N₂₅H₁₀ at 2.596 g/cm³", "nominal_atomic_percent": {"H": 10.0, "N": 25.0, "Si": 65.0}, "how_its_cells_were_made": "Learned potentials (NEPs) cooled 6 melts of about 108 atoms (starting temperature 3200 to 3500 K) at 7 to 7.7 K/ps, at the stated density. Of several coolings of each, the amorphous one of lowest energy was annealed by the learned potential PET-MAD. The amorphous ones were 6 from NEP89. VASP, in r²SCAN+rVV10 without spin, then relaxed each glass's atoms at 0 K. Springs hindered gas molecules from forming while it was hot. The density is an input. So fast a quench leaves far more dangling bonds than a real film has, and the composition may really crystallise or unmix.", "cell": "Number 5 of 6. One cell's values scatter about the glass's.", "atoms_in_the_cell": {"H": 10, "N": 28, "Si": 71}, "structure": {"method": "A learned potential's quench, last relaxed in r²SCAN+rVV10 by our DFT code.", "cubic_cell_side_angstrom": 11.53, "positions_angstrom": {"H": [[10.55, 3.95, 4.28], [0.59, 7.25, 11.07], [1.83, 0.69, 5.57], [9.07, 4.4, 2.36], [6.22, 2.51, 10.87], [8.72, 3.8, 4.29], [0.27, 5.7, 4.77], [8.6, 3.58, 9.22], [5.54, 4.43, 7.91], [7.23, 4.94, 9.92]], "N": [[10.56, 3.75, 7.45], [8.15, 0.79, 9.84], [9.54, 10.16, 8.76], [8.46, 5.67, 7.54], [3.55, 1.99, 4.26], [8.36, 1.98, 7.47], [6.11, 2.61, 5.86], [1.18, 3.47, 5.6], [1.71, 8.09, 6.95], [10.47, 1.71, 5.7], [3.48, 2.67, 6.91], [8.12, 3.9, 5.12], [10.87, 7.67, 8.41], [4.37, 9.31, 7.26], [8.39, 7.74, 9.5], [4.76, 0.26, 6.18], [3.64, 5.96, 6.64], [3.39, 7.19, 8.91], [5.99, 7.03, 7.98], [1.12, 6.79, 10.32], [5.64, 5.37, 5.37], [1.05, 5.66, 7.82], [5.72, 1.76, 8.44], [10.79, 1.15, 8.62], [9.42, 10.83, 6.11], [8.08, 8.51, 6.91], [10.48, 5.18, 9.78], [7.01, 10.98, 7.62]], "Si": [[6.2, 11.52, 3.12], [9.99, 11.31, 0.47], [4.85, 9.56, 10.46], [6.0, 3.29, 2.43], [6.88, 6.7, 2.39], [3.25, 3.51, 10.24], [10.09, 2.08, 7.37], [2.34, 2.79, 8.25], [2.91, 6.67, 3.35], [8.79, 5.58, 1.46], [4.75, 8.19, 8.54], [1.45, 11.28, 6.65], [9.2, 0.66, 5.05], [0.16, 1.87, 2.6], [8.32, 9.29, 3.48], [1.02, 9.97, 0.42], [10.4, 8.81, 0.2], [1.02, 0.85, 8.62], [6.36, 9.07, 2.31], [9.44, 4.57, 8.55], [9.89, 8.62, 9.45], [10.69, 6.6, 5.17], [5.06, 2.09, 10.04], [3.79, 5.35, 5.02], [7.21, 5.54, 11.28], [7.27, 1.0, 8.41], [1.51, 5.59, 1.77], [2.42, 6.66, 7.58], [2.9, 3.16, 5.35], [4.97, 1.83, 6.91], [5.51, 5.21, 1.22], [0.08, 6.29, 9.12], [6.75, 9.67, 0.14], [3.11, 8.86, 0.33], [7.06, 8.83, 5.45], [8.66, 5.59, 5.8], [4.02, 0.17, 10.78], [5.26, 5.68, 7.19], [0.73, 4.05, 7.24], [7.73, 7.22, 8.03], [0.17, 9.57, 3.9], [5.66, 10.38, 6.65], [2.79, 7.07, 10.52], [0.89, 11.18, 2.42], [10.08, 2.26, 0.85], [4.5, 0.34, 1.54], [8.52, 10.11, 7.39], [11.06, 10.19, 6.02], [11.38, 2.77, 4.69], [7.97, 7.77, 11.2], [4.09, 8.46, 2.4], [3.39, 5.31, 0.24], [11.03, 4.26, 11.27], [6.31, 3.85, 4.69], [2.79, 9.39, 6.49], [11.48, 8.08, 6.85], [8.71, 0.02, 2.89], [10.84, 6.73, 1.35], [9.8, 0.12, 9.66], [10.23, 7.9, 3.3], [7.79, 1.83, 1.61], [2.37, 8.73, 4.29], [4.37, 0.46, 4.5], [1.67, 0.32, 10.74], [3.12, 10.7, 3.02], [6.82, 6.65, 4.71], [3.84, 2.38, 2.55], [1.81, 3.3, 1.88], [7.78, 0.22, 11.45], [7.79, 2.23, 5.89], [1.33, 2.63, 11.24]]}}, "density": {"method": "It's an input.", "g_per_cm3": 2.6}, "pressure": {"method": "The static pressure at that density, in r²SCAN+rVV10 by our DFT code.", "known_error": "It was within 1.5 GPa of VASP's in 19 films. It depends on the quench, and isn't a prediction of a deposited film's stress.", "gpa": 2.9}, "thermal_conductivity": {"method": "Calculated by the harmonic theory of Allen and Feldman, in r²SCAN+rVV10 without spin, by our plane-wave PAW DFT code. That relaxed the cell's atoms again at its volume, to 0.003 eV/Å, and found its force constants by perturbation theory, at 500 eV and the k-point (¼, ¼, ¼). They were interpolated to 4×4×4 wavevectors. The long-ranged forces of the Born charges are left out in this cell, and the levels there are smeared by 0.05 eV. A mode's diffusivity sums its couplings to the others by the heat flux, and we gave that sum's delta function a Gaussian's standard deviation of 1.3 meV, which is four spacings of the lower half of the modes. The modes have Bose–Einstein statistics, and the structure is frozen at every temperature. Anharmonicity, the long free paths of sound waves, any electrons' heat and a film's interfaces are left out.", "known_error": "It failed its check, and can read far too low. For 17 films of silicon nitride, silicon and carbon at room temperature, it gave a median 0.7 of the measured value, and 0.4 to 1.0 for eight in ten. It told them apart no better than one constant does. Hydrogenated silicon came out at a third of the measured value, and a bulk diamond-like carbon at under a tenth. Three carbon films read 0.8 to 1.5 at room temperature, and 0.4 to 0.9 at 100 K.", "cautions": ["Some of these results are doubtful; see the notes after them."], "at_300_k_w_per_m_k": 0.806, "along_x_y_and_z_at_300_k_w_per_m_k": [0.872, 0.902, 0.644], "by_temperature_w_per_m_k": {"100 K": 0.411, "150 K": 0.58, "200 K": 0.689, "250 K": 0.759, "300 K": 0.806, "400 K": 0.862, "500 K": 0.893, "600 K": 0.911}, "notes_on_the_results": {"cautions": ["In this cell, halving or doubling the Gaussian changes the value at 100 K by 13%.", "Its response to a field was very uneven, or off by over 10% by the program's estimate, so it was run again without the field."]}}, "run_times": ["r²SCAN+rVV10 relaxation, perturbation theory with a field and Allen–Feldman sums in our DFT code (109 atoms): 858 s on 16 vCPUs (AMD EPYC).", "r²SCAN+rVV10 relaxation, perturbation theory and Allen–Feldman sums in our DFT code (109 atoms): 642 s on 16 vCPUs (AMD EPYC)."]}